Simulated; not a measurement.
{"formula": "Sc2NiGa", "space_group": "Fm-3m", "property": "relaxed structure and formation energy", "method": {"name": "r²SCAN", "program": "dft", "known_error": "On magnetic metals in our tests, it missed measured formation enthalpies by 0.08 eV per atom and volumes by 2% on average. Its competing phases and elements may have used any of our builds. Put on one zero, their energies agreed within 0.13 meV per atom in nine of ten, but about one magnetic run in fifty ended in another state."}, "notes": ["A learned potential took the relaxation's first steps, and DFT finished it. No distortion of lower symmetry was looked for, except any that an order of spins or orbitals brings, so the crystal may be unstable against one.", "The hull is built from a list of measured and predicted phases of these elements, in the same method. Most of those were relaxed by a learned potential and then loosely by DFT, which in a few left the potential's cell as it was.", "In our tests the cohesive energies of 22 transition metals missed by 0.4 eV per atom on average, and a compound carries its elements' errors in proportion.", "The states at the Fermi level are averaged over about 0.1 eV.", "The formation energy is relative to hcp Sc (ferromagnetic in r²SCAN, unlike the real metal; the moments lower that metal by about 40 meV per Sc atom), ferromagnetic fcc Ni and α-Ga.", "The relaxed crystal is itself among the listed phases, one from the Materials Project.", "r²SCAN can give a metal moments that are too large, or that the real one lacks, and can choose the wrong order."], "values": {"formation_energy_eV_per_atom": -0.55, "energy_above_hull_meV_per_atom": 52, "cohesive_energy_eV_per_atom": 4.44, "band_gap_eV": 0.0, "states_at_fermi_level_per_eV_per_atom": 0.57, "unenhanced_sommerfeld_coefficient_mJ_per_K2_per_mol_of_atoms": 1.34, "density_g_per_cm3": 5.26, "volume_Å3_per_atom": 17.23, "magnetic_order": "antiferromagnetic", "kind_of_order_is_decided_in_this_method": true, "net_moment_μB_per_formula_unit": 0.0, "dimensions_of_bonding": 3, "is_polar": false, "nearest_neighbours_Å": {"Sc–Ga": 2.82, "Sc–Ni": 2.82}, "neighbours": {"Sc": "4 Ga at 2.82 Å, 4 Ni at 2.82 Å and 6 Sc at 3.25 Å", "Ni": "8 Sc at 2.82 Å and 6 Ga at 3.25 Å", "Ga": "8 Sc at 2.82 Å and 6 Ni at 3.25 Å"}, "lowest_mixture_of_other_formulas": [{"formula": "Sc3Ga2", "space_group": "I4/mcm", "share_of_atoms": 0.417, "formation_energy_eV_per_atom": -0.643, "structure_is_from": "the Materials Project"}, {"formula": "Sc2Ni2Ga", "space_group": "Immm", "share_of_atoms": 0.417, "formation_energy_eV_per_atom": -0.615, "structure_is_by_analogy": true}, {"formula": "ScNi", "space_group": "Pm-3m", "share_of_atoms": 0.167, "formation_energy_eV_per_atom": -0.466, "structure_is_from": "the Materials Project"}], "energy_above_that_mixture_meV_per_atom": 52}, "structure": {"cell": {"a": 6.508}, "sites": [["Sc", "8c", 0.25, 0.25, 0.25], ["Ni", "4a", 0, 0, 0], ["Ga", "4b", 0.5, 0.5, 0.5]], "relaxed_in": "r²SCAN", "before_relaxation": {"source": "a calculated one from the Materials Project", "space_group": "Fm-3m", "cell": {"a": 6.51}, "sites": [["Sc", "8c", 0.25, 0.25, 0.25], ["Ni", "4a", 0, 0, 0], ["Ga", "4b", 0.5, 0.5, 0.5]]}}, "notes_on_the_results": {"notes": ["Another structure of this formula, one from Alexandria in space group P4/mmm, lies 19 meV per atom below the crystal. That structure has a formation energy of −0.569 eV per atom and 17.1 Å³ per atom, and is listed with 4 atoms in its primitive cell. On its own mesh of k-points, that structure's gap is zero in r²SCAN."]}, "run_times": {"relaxation_and_ground_state": ["The learned potential PET-OMat, first guess at the structure, which DFT may not use (4 atoms): 15 s on 4 vCPUs (Intel Xeon).", "r²SCAN single point, 6 runs: from 3 s (4 atoms, 8×8×8 k-mesh, light settings) to 12 s (8 atoms, 256 k-points, spin-polarised, light settings) on 4 vCPUs, summing to 43 s.", "r²SCAN single point (8 atoms, 1,728 k-points, spin-polarised): 14 s on 16 vCPUs (AMD EPYC).", "r²SCAN relaxation, 2 runs (4 atoms, 4 steps): 4 s (8×8×8 k-mesh) and 25 s (15×15×15 k-mesh) on 4 vCPUs.", "r²SCAN relaxation, 3 runs (4 atoms, spin-polarised): from 8 s (15×15×15 k-mesh, 2 steps) to 9 s (3,456 k-points, 2 steps) on 16 vCPUs (AMD EPYC), summing to 26 s.", "r²SCAN single point (8 atoms, 256 k-points, spin-polarised, light settings): 15 s on 4 vCPUs (AMD EPYC).", "r²SCAN single point with band energies (8 atoms, 1,728 k-points, bands at 157 k-points, spin-polarised): 15 s on 16 vCPUs (AMD EPYC).", "Together these used 21 vCPU-minutes."]}}